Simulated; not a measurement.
{"formula": "V2Rh3Ir3", "space_group": "Amm2", "property": "plasma frequency and Fermi velocity", "method": {"name": "r²SCAN", "program": "The DFT code and BoltzTraP2 26.3.1", "known_error": "In our tests on 28 metals, its plasma frequencies missed the measured ones by 13% in the median and were mostly too high, most of all in the magnets Fe and FeSn, at 1.7 and 2.6 times the measured."}, "notes": ["BoltzTraP2 interpolated the bands from 301 irreducible k-points. The sums over the Fermi surface are at 300 K, without spin–orbit coupling. The plasma frequency is Drude's, unscreened. All electrons are taken to have one mean free path λ, which isn't calculated. Correlations that make electrons heavier are left out."], "values": {"plasma_frequency_eV": 4.82, "rms_fermi_velocity_1e5_m_per_s": 5.28, "resistivity_times_mean_free_path_1e-16_ohm_m2": 11.6, "lowest_plasma_frequency_eV": 4.73, "highest_plasma_frequency_eV": 4.98, "resistivity_times_mean_free_path_along_best_axis_1e-16_ohm_m2": 10.2, "resistivity_times_mean_free_path_along_worst_axis_1e-16_ohm_m2": 12.5}, "structure": {"cell": {"a": 4.304, "b": 5.401, "c": 9.356}, "sites": [["V", "2a", 0, 0, 0], ["V", "2b", 0.5, 0, 0.3335], ["Rh", "2a", 0, 0, 0.4997], ["Rh", "4e", 0.5, 0.2494, 0.0821], ["Ir", "2b", 0.5, 0, 0.8342], ["Ir", "4d", 0, 0.2483, 0.2497]], "relaxed_in": "r²SCAN", "starting_structure": "a calculated one from the Open Quantum Materials Database"}, "ground_state": {"method": "r²SCAN", "program": "dft", "energy_above_hull_meV_per_atom": 0, "magnetic_order": "none"}, "notes_on_the_results": {"notes": ["The plasma frequency is 4.98 eV along a, 4.75 along c and 4.73 along b, with a root mean square of 4.82. On their own k-mesh, these sums have 0.43 states per eV and atom at the Fermi level.", "The resistivity times λ is 10.2 × 10⁻¹⁶ Ω m² along a, 12.4 along b and 12.5 along c, with a harmonic mean of 11.6."]}, "run_times": {"this_property": ["r²SCAN single point with band energies (8 atoms, 420 k-points, bands at 125 k-points): 24 s on 4 vCPUs (AMD EPYC).", "r²SCAN single point with band energies, 2 runs (8 atoms, 420 k-points): 16 s (bands at 301 k-points) and 16 s (bands at 320 k-points) on 16 vCPUs (AMD EPYC).", "BoltzTraP2, band interpolation and Boltzmann transport, 2 runs (8 atoms, 9 bands): 10 s (125 irreducible k-points) and 12 s (301 irreducible k-points) on 4 vCPUs (AMD EPYC).", "Together these used 12 vCPU-minutes."]}}